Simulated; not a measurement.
{"formula": "SrSbF5", "space_group": "Pbcm", "property": "dielectric response", "method": {"name": "r²SCAN perturbation theory, at 0 K", "program": "dft", "known_error": "In our tests against measurements, in r²SCAN, electronic permittivities of main-group and closed-shell compounds were typically 4% too high (65 crystals), and static ones under 20 were 4% off (85, mostly measured at room temperature)."}, "notes": ["The indices and the reflectance, at normal incidence, hold well below the gap and above the vibrations, and the polarisability is by Clausius and Mossotti's relation. A single permittivity is a mean over directions, and the single index and the reflectance follow from the mean electronic permittivity. The principal indices are listed lowest first, and the birefringence is their spread.", "Tensors have x along a and y in the plane of a and b, and a Born tensor is that of the atom at its site's listed position, with a row for each direction of the field. An element's sites are numbered in the structure's order.", "The listed frequencies are harmonic, at Γ and transverse, with each degenerate set given once. Stability away from Γ wasn't calculated.", "The values leave out spin–orbit coupling.", "The remaining notes are on the crystal's structure and ground state.", "The gap of a halide in r²SCAN is typically 25 to 35% too narrow, by our tests."], "caution": "The crystal's structure or ground state is in some doubt; see the notes after the results.", "structure": {"cell": {"a": 4.403, "b": 8.801, "c": 11.179}, "sites": [["Sr", "4c", 0.013, 0.25, 0], ["Sb", "4d", 0.3922, 0.0541, 0.25], ["F", "4d", 0.0764, 0.2146, 0.25], ["F", "8e", 0.0897, 0.5117, 0.6129], ["F", "8e", 0.4743, 0.703, 0.1119]], "relaxed_in": "r²SCAN", "starting_structure": "a measured one from the Crystallography Open Database"}, "values": {"static_permittivity": 8.85, "electronic_permittivity": 2.5, "ionic_permittivity": 6.35, "refractive_index": 1.58, "principal_refractive_indices": [1.565, 1.569, 1.609], "birefringence": 0.043, "reflectance_below_the_gap": 0.051, "electronic_polarisability_Å3_per_formula_unit": 8.62, "static_permittivity_tensor": [[6.53, 0, 0], [0, 6.66, 0], [0, 0, 13.4]], "electronic_permittivity_tensor": [[2.46, 0, 0], [0, 2.45, 0], [0, 0, 2.59]], "born_charges_e": [{"site": "Sr", "mean": 2.6, "tensor": [[2.47, 0, 0], [0, 2.48, -0.07], [0, -0.03, 2.85]]}, {"site": "Sb", "mean": 3.55, "tensor": [[3.42, 0.34, 0], [0.45, 3.29, 0], [0, 0, 3.93]]}, {"site": "F1", "mean": -1.08, "tensor": [[-1.21, 0.4, 0], [0.39, -1.13, 0], [0, 0, -0.88]]}, {"site": "F2", "mean": -1.27, "tensor": [[-1.26, 0.12, -0.62], [0.32, -1.08, 0.43], [-0.66, 0.23, -1.47]]}, {"site": "F3", "mean": -1.27, "tensor": [[-1.08, 0.3, -0.32], [0.16, -1.24, 0.64], [-0.21, 0.66, -1.48]]}], "infrared_active_frequencies_cm-1": [69, 73, 76, 109, 113, 121, 121, 131, 134, 135, 139, 155, 179, 218, 220, 243, 248, 263, 265, 287, 301, 323, 352, 355, 373, 404, 425, 427, 517, 541], "permittivity_that_each_adds": [0.26, 0.0, 0.0, 0.01, 0.09, 0.58, 0.01, 0.17, 0.16, 1.82, 0.0, 0.32, 0.22, 0.22, 0.02, 0.02, 0.0, 0.47, 0.68, 0.26, 0.55, 0.0, 0.11, 0.0, 0.15, 0.07, 0.0, 0.08, 0.04, 0.02], "other_optical_frequencies_cm-1": [42, 44, 59, 60, 62, 82, 83, 91, 103, 104, 106, 106, 109, 115, 125, 135, 136, 139, 149, 151, 156, 169, 178, 184, 206, 215, 217, 225, 235, 242, 249, 259, 282, 287, 298, 304, 314, 322, 350, 363, 367, 383, 384, 409, 411, 417, 430, 437, 490, 522, 537], "highest_polar_longitudinal_frequency_cm-1": 553}, "ground_state": {"method": "r²SCAN", "program": "dft", "energy_above_hull_meV_per_atom": 0, "magnetic_order": "none"}, "notes_on_the_results": {"notes": ["Of the 6.35 that the ions add to the mean permittivity, 1.82 comes from the vibration at 135 cm⁻¹ (kinetic energy 59% Sr and 34% F), 0.68 from that at 265 cm⁻¹ (74% F and 25% Sb) and 0.58 from that at 121 cm⁻¹ (86% F and 14% Sr). The lowest vibration that adds 0.1 or more is at 69 cm⁻¹ (56% F and 42% Sr), and adds 0.26. The polar vibrations' mean frequency, weighted by what each adds and taken over inverse squares, is 151 cm⁻¹.", "The lowest optical vibration's kinetic energy is 38% F, 36% Sb and 26% Sr, and the highest one's 87% F and 13% Sb.", "The structure's symmetry forbids piezoelectricity.", "The remaining notes are on the crystal's structure and ground state.", "Learned potentials relaxed some other structures of this formula and put them higher, and DFT didn't calculate them, so one may still be lower."]}, "run_times": {"this_property": ["r²SCAN DFPT Γ-point phonons, permittivity and Born charges with their ground state (28 atoms, 24 k-points, further k-points of its own for the field's response): 72 s on 16 vCPUs (AMD EPYC)."]}}